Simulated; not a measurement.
{"material": "amorphous SiO₂/largely crystalline HfO₂ with an oxide layer of 75% V and 25% Sr", "family": "dipole layers between amorphous silica and largely crystalline hafnia", "design": {"dopant": "V", "codopant": "Sr", "share": 25}, "added_cations_1e14_per_cm2": {"Sr": 1.81, "V": 5.44}, "method": "Learned potentials made this structure. NEP89 quenched the two films, and PET-MAD relaxed them, and then, with every mass set to 25 u, melted the middle of the stack at 5000 K, held it at 3200 K for 4.5 ps, cooled it to 1400 K in 9 ps and then to 100 K, and relaxed it. r²SCAN at 500 eV (PAW, Γ point, dipole correction) then relaxed it for up to 12 steps, towards 0.12 eV/Å. Atoms tagged 0 stayed where the potentials put them, and those tagged 2 moved as one body. The undoped stacks' and crystalline oxides' values were calculated beforehand in the DFT code, with the same PAW files. A threshold shift is the vacuum step of a blank, which is the same stack with a layer of HfO₂, less this stack's.", "check_against_measurements": "This method missed its check: for six elements, differences between mean shifts were 0.32 V off, where 0.25 was allowed and predicting no change gives 0.44. That supports a large change's direction, and not its size. The other quantities are unchecked. Measured with Sr alone, in other stacks: the most negative of five caps of unknown dose (Kirsch et al., Applied Physics Letters, 2008), whose shifts were 0.25 to 0.6 V in size (Sivasubramani et al., VLSI Symposium 2007). No measured shift was compared for V.", "limits": "There is no silicon channel, gate metal or fixed charge, and the layer was put at the interface by hand. The potentials have no explicit long-range electrostatics. PET-MAD's energies favour large dipoles more than r²SCAN's do, so it probably exaggerates differences between layers. The slab's free faces can set its gap. The melt's height is fixed by an assumed volume for each oxide, which the added thickness mostly repeats.", "note": "This is one small glass. Its step scatters from glass to glass by 0.6 to 1.2 V, depending on the layer, so only the mean of many is a prediction. A state's shares are as the DFT code divides it among the atoms, and another division would give other shares.", "zero_of_the_shifts": "The blank only adds HfO₂ to HfO₂, which should shift nothing, yet its vacuum step lies 0.26 ± 0.05 V from that of the stack with no layer, for an unknown cause. So the zero of these shifts is unsure by about that much, and those from the blank were mostly more negative than the measured ones.", "threshold_shift_of_all_cells_V": {"mean": -0.378, "standard_error": 0.071, "cells": 126, "mean_from_the_stack_with_no_layer": -0.111}, "r2SCAN": {"vacuum_step_hafnia_less_silica_eV": -0.778, "slab_gap_eV": 2.121, "highest_filled_state_shares": {"Si": 0.0, "O": 0.95, "Hf": 0.04, "V": 0.0, "Sr": 0.0}, "lowest_empty_state_shares": {"Si": 0.01, "O": 0.24, "Hf": 0.0, "V": 0.75, "Sr": 0.0}, "threshold_shift_V": -0.695, "largest_force_left_eV_per_angstrom": 0.12, "dopants": {"Sr": {"effective_coordination_number": 4.76, "oxygen_bond_angstrom": 2.495, "share_of_its_oxygens_on_Si": 0.1, "share_of_its_oxygens_on_Hf": 0.6}, "V": {"effective_coordination_number": 3.74, "oxygen_bond_angstrom": 1.705, "share_of_its_oxygens_on_Si": 0.19, "share_of_its_oxygens_on_Hf": 0.43}}, "Si_O_Si_bridges": 45, "oxygens_on_one_Si": 6, "O_O_bonds": 0}, "structure_from_the_learned_potentials": {"cell_angstrom": [10.5, 10.5, 30.0], "elements": "Si Si O O O O O Si O O Si O O O Si O O O Si O O Si Si O O O O Si O O O O Si O Si O Si O Si O O O O O Si O Si Si Si O O Si Si O O O O O O Si O O O O O Si O Si Si O Si O O O O Hf O Hf Hf Hf O O O O O O Hf Hf Hf O O O Hf Hf Hf O O O O O Hf O O O O Hf Hf O O Hf O Hf O O O Hf Hf O O O Hf Hf O O Hf O Hf Hf O Hf O Hf O O O O O O O O O O O O O O O O O V O O O O V O Sr O V O O O O Sr V O V O V", "tags": "0001110101000000110010010001101100011110110111111000000001011011000101102221221221121121121221121121222211112222121212121211112221221111111122221111111111111111111111111", "positions_angstrom": [[7.484, 8.54, 6.285], [7.099, 0.85, 6.273], [1.597, 6.34, 5.942], [8.207, 10.089, 11.708], [4.307, 6.742, 10.515], [5.864, 3.985, 14.193], [4.735, 9.194, 8.951], [9.988, 5.253, 14.35], [6.748, 2.186, 5.407], [0.363, 9.895, 11.68], [2.865, 2.581, 6.41], [6.34, 3.605, 7.517], [8.898, 7.745, 6.331], [1.711, 3.65, 5.973], [1.023, 4.974, 6.584], [5.766, 0.5, 7.173], [2.843, 5.579, 12.364], [6.582, 8.117, 10.788], [5.43, 6.338, 6.048], [4.28, 2.982, 5.77], [4.473, 1.965, 13.064], [6.027, 9.98, 8.423], [9.657, 0.68, 8.103], [9.817, 1.781, 11.304], [5.428, 6.012, 7.663], [2.886, 7.628, 7.899], [1.308, 4.886, 8.186], [3.098, 5.685, 10.763], [1.653, 6.29, 10.267], [9.919, 5.189, 6.392], [6.721, 0.117, 9.712], [6.142, 6.09, 12.327], [6.574, 5.019, 8.3], [10.076, 2.051, 8.898], [5.82, 3.424, 5.976], [1.617, 2.633, 10.352], [6.742, 9.731, 11.084], [5.444, 10.307, 11.886], [1.947, 6.635, 13.228], [6.456, 7.503, 5.619], [4.03, 1.679, 10.417], [10.192, 4.463, 10.104], [7.07, 8.876, 7.833], [8.429, 5.433, 13.878], [5.906, 6.615, 10.817], [6.456, 5.369, 9.881], [0.011, 2.823, 10.213], [4.23, 0.903, 11.858], [1.907, 9.4, 11.696], [3.097, 2.569, 8.009], [2.08, 8.963, 5.813], [1.762, 10.338, 6.644], [2.645, 7.499, 6.295], [8.332, 1.097, 7.293], [2.472, 10.2, 8.087], [7.482, 9.965, 5.473], [10.321, 6.966, 8.343], [2.456, 8.926, 10.263], [4.007, 6.961, 5.605], [0.506, 5.705, 9.303], [6.847, 1.461, 14.26], [2.395, 1.121, 5.889], [9.532, 10.22, 9.422], [3.536, 4.294, 10.049], [0.201, 0.15, 6.973], [9.241, 6.435, 7.222], [7.943, 5.784, 7.913], [9.583, 0.153, 11.019], [3.154, 8.936, 8.821], [2.046, 8.155, 12.702], [3.072, 2.778, 9.646], [5.884, 4.93, 5.321], [5.56, 4.118, 22.663], [5.563, 7.619, 22.656], [8.088, 0.625, 22.857], [0.044, 7.582, 20.61], [8.085, 7.623, 22.854], [4.304, 0.619, 24.24], [5.591, 0.744, 20.497], [9.554, 4.121, 24.252], [2.834, 7.616, 22.847], [6.777, 7.618, 19.071], [2.054, 5.936, 17.267], [0.313, 0.632, 22.659], [9.824, 1.017, 16.008], [1.466, 5.93, 20.993], [4.305, 4.117, 24.246], [7.956, 9.308, 19.214], [2.72, 9.216, 19.293], [5.594, 2.371, 24.62], [1.437, 2.384, 21.041], [0.309, 4.119, 22.669], [9.554, 7.622, 24.241], [7.991, 5.844, 19.301], [10.45, 4.038, 20.486], [3.154, 2.365, 24.675], [9.343, 7.4, 18.679], [9.533, 2.225, 20.29], [0.345, 9.374, 24.603], [4.147, 2.347, 20.773], [1.722, 9.37, 23.136], [0.312, 7.618, 22.658], [2.838, 0.622, 22.85], [3.155, 9.367, 24.661], [4.214, 5.823, 20.851], [0.169, 0.611, 20.527], [5.317, 4.062, 20.597], [0.379, 8.868, 16.49], [8.404, 5.877, 24.674], [9.557, 0.623, 24.244], [5.564, 0.629, 22.661], [1.718, 2.369, 23.149], [9.382, 5.906, 20.831], [5.593, 9.37, 24.608], [1.464, 4.095, 19.164], [6.97, 5.871, 23.145], [2.705, 2.476, 19.356], [8.085, 4.122, 22.866], [9.306, 4.426, 18.808], [3.155, 5.872, 24.672], [5.35, 7.625, 20.524], [6.972, 9.374, 23.144], [3.973, 4.161, 18.9], [3.902, 7.506, 19.047], [0.262, 7.059, 17.238], [6.662, 2.436, 21.035], [4.302, 7.616, 24.235], [1.717, 5.866, 23.148], [8.406, 9.372, 24.672], [2.766, 5.803, 19.402], [0.344, 5.874, 24.62], [6.97, 2.373, 23.151], [1.479, 9.227, 21.005], [4.279, 9.552, 20.473], [6.723, 9.359, 20.997], [2.42, 1.95, 17.159], [9.744, 0.099, 18.577], [1.798, 0.591, 19.302], [9.418, 9.315, 20.665], [8.169, 9.445, 16.989], [8.406, 2.372, 24.679], [5.593, 5.87, 24.612], [0.346, 2.369, 24.623], [2.834, 4.118, 22.863], [0.416, 6.176, 13.336], [6.965, 0.5, 19.037], [2.818, 0.148, 12.237], [1.365, 7.605, 19.008], [4.46, 1.209, 18.586], [3.101, 5.505, 15.916], [10.071, 6.023, 15.789], [6.547, 4.281, 18.951], [4.715, 5.639, 16.526], [7.36, 5.443, 16.971], [7.028, 4.754, 13.087], [2.676, 6.678, 14.7], [1.323, 2.065, 14.778], [10.458, 3.758, 14.401], [5.53, 2.258, 14.512], [2.855, 4.014, 15.354], [7.478, 3.69, 12.021], [4.481, 1.138, 15.583], [3.13, 9.758, 17.289], [8.288, 2.35, 18.099], [3.701, 0.846, 17.09], [6.725, 5.844, 20.977], [6.0, 4.578, 17.231], [6.115, 3.062, 16.532], [9.701, 10.118, 16.893]]}, "structure_after_r2SCAN": {"cell_angstrom": [10.5, 10.5, 30.0], "elements": "Si Si O O O O O Si O O Si O O O Si O O O Si O O Si Si O O O O Si O O O O Si O Si O Si O Si O O O O O Si O Si Si Si O O Si Si O O O O O O Si O O O O O Si O Si Si O Si O O O O Hf O Hf Hf Hf O O O O O O Hf Hf Hf O O O Hf Hf Hf O O O O O Hf O O O O Hf Hf O O Hf O Hf O O O Hf Hf O O O Hf Hf O O Hf O Hf Hf O Hf O Hf O O O O O O O O O O O O O O O O O V O O O O V O Sr O V O O O O Sr V O V O V", "tags": "0001110101000000110010010001101100011110110111111000000001011011000101102221221221121121121221121121222211112222121212121211112221221111111122221111111111111111111111111", "positions_angstrom": [[7.484, 8.54, 6.285], [7.099, 0.85, 6.273], [1.597, 6.34, 5.942], [8.228, 10.062, 11.696], [4.324, 6.722, 10.528], [5.95, 3.877, 14.192], [4.735, 9.194, 8.951], [10.025, 5.162, 14.345], [6.748, 2.186, 5.407], [0.382, 9.852, 11.665], [2.865, 2.581, 6.41], [6.34, 3.605, 7.517], [8.898, 7.745, 6.331], [1.711, 3.65, 5.973], [1.023, 4.974, 6.584], [5.766, 0.5, 7.173], [2.863, 5.548, 12.361], [6.601, 8.092, 10.785], [5.43, 6.338, 6.048], [4.28, 2.982, 5.77], [4.501, 1.9, 13.099], [6.027, 9.98, 8.423], [9.657, 0.68, 8.103], [9.835, 1.752, 11.3], [5.428, 6.012, 7.663], [2.886, 7.628, 7.899], [1.308, 4.886, 8.186], [3.107, 5.67, 10.763], [1.663, 6.273, 10.263], [9.919, 5.189, 6.392], [6.735, 0.106, 9.707], [6.161, 6.05, 12.338], [6.574, 5.019, 8.3], [10.076, 2.051, 8.898], [5.82, 3.424, 5.976], [1.619, 2.62, 10.34], [6.761, 9.708, 11.076], [5.454, 10.276, 11.861], [1.995, 6.591, 13.268], [6.456, 7.503, 5.619], [4.032, 1.67, 10.435], [10.194, 4.455, 10.104], [7.07, 8.876, 7.833], [8.464, 5.39, 13.878], [5.921, 6.591, 10.834], [6.462, 5.355, 9.88], [0.014, 2.812, 10.219], [4.242, 0.872, 11.868], [1.924, 9.354, 11.706], [3.097, 2.569, 8.009], [2.08, 8.963, 5.813], [1.762, 10.338, 6.644], [2.645, 7.499, 6.295], [8.332, 1.097, 7.293], [2.472, 10.2, 8.087], [7.482, 9.965, 5.473], [10.321, 6.966, 8.343], [2.469, 8.893, 10.266], [4.007, 6.961, 5.605], [0.507, 5.698, 9.306], [6.898, 1.338, 14.216], [2.395, 1.121, 5.889], [9.544, 10.212, 9.414], [3.545, 4.28, 10.044], [0.201, 0.15, 6.973], [9.241, 6.435, 7.222], [7.943, 5.784, 7.913], [9.607, 0.129, 11.015], [3.154, 8.936, 8.821], [2.064, 8.114, 12.725], [3.079, 2.764, 9.65], [5.884, 4.93, 5.321], [5.608, 3.858, 22.725], [5.61, 7.359, 22.718], [8.135, 0.365, 22.919], [0.109, 7.332, 20.678], [8.132, 7.363, 22.916], [4.351, 0.358, 24.302], [5.649, 0.495, 20.565], [9.601, 3.861, 24.314], [2.881, 7.355, 22.909], [6.828, 7.358, 19.153], [2.093, 5.712, 17.282], [0.36, 0.371, 22.721], [9.827, 0.821, 16.103], [1.517, 5.678, 21.042], [4.352, 3.856, 24.308], [8.012, 9.045, 19.292], [2.781, 8.974, 19.324], [5.641, 2.11, 24.682], [1.5, 2.135, 21.088], [0.357, 3.858, 22.731], [9.601, 7.362, 24.303], [8.052, 5.594, 19.387], [10.518, 3.79, 20.551], [3.202, 2.104, 24.737], [9.387, 7.16, 18.757], [9.606, 1.973, 20.355], [0.393, 9.113, 24.665], [4.202, 2.09, 20.819], [1.769, 9.109, 23.198], [0.359, 7.357, 22.72], [2.885, 0.361, 22.912], [3.202, 9.106, 24.723], [4.254, 5.566, 20.915], [0.237, 0.358, 20.594], [5.376, 3.807, 20.651], [0.436, 8.657, 16.57], [8.451, 5.616, 24.736], [9.604, 0.362, 24.306], [5.612, 0.368, 22.723], [1.765, 2.108, 23.211], [9.435, 5.66, 20.916], [5.641, 9.109, 24.67], [1.524, 3.848, 19.21], [7.017, 5.611, 23.208], [2.763, 2.231, 19.394], [8.133, 3.862, 22.928], [9.366, 4.182, 18.878], [3.203, 5.611, 24.734], [5.396, 7.377, 20.589], [7.02, 9.113, 23.206], [4.04, 3.924, 18.946], [3.959, 7.255, 19.11], [0.296, 6.848, 17.306], [6.72, 2.192, 21.077], [4.35, 7.356, 24.298], [1.765, 5.606, 23.21], [8.454, 9.112, 24.734], [2.831, 5.554, 19.458], [0.392, 5.613, 24.682], [7.017, 2.112, 23.213], [1.548, 8.972, 21.05], [4.336, 9.317, 20.494], [6.772, 9.096, 21.058], [2.503, 1.73, 17.217], [9.802, -0.154, 18.648], [1.859, 0.341, 19.348], [9.478, 9.061, 20.74], [8.211, 9.208, 17.053], [8.453, 2.111, 24.742], [5.641, 5.61, 24.674], [0.393, 2.108, 24.685], [2.882, 3.857, 22.925], [0.465, 6.13, 13.387], [7.025, 0.23, 19.112], [2.842, 0.098, 12.234], [1.423, 7.361, 19.049], [4.581, 1.025, 18.61], [3.145, 5.36, 15.931], [10.118, 5.84, 15.828], [6.606, 4.03, 18.985], [4.749, 5.435, 16.577], [7.398, 5.283, 17.045], [7.06, 4.717, 13.094], [2.749, 6.58, 14.73], [1.275, 1.97, 14.93], [10.466, 3.657, 14.302], [5.598, 2.144, 14.535], [2.873, 3.886, 15.333], [7.515, 3.695, 11.985], [4.593, 0.987, 15.612], [3.272, 9.557, 17.345], [8.3, 2.108, 18.213], [3.82, 0.649, 17.125], [6.768, 5.571, 21.04], [6.052, 4.389, 17.278], [6.186, 2.903, 16.508], [9.732, 9.894, 16.963]]}, "run_times": ["melt and quench of 2 cells with the learned potential PET-MAD, 64 runs (169 atoms): 2,301 to 7,429 s each on 4 vCPUs (AMD EPYC, Intel Xeon).", "r²SCAN relaxation, 128 runs (169 atoms): 111 to 795 s each on 16 vCPUs (AMD EPYC, Intel Xeon).", "HSE06 single point, 4 runs (169 atoms): 723 to 1,147 s each on 16 vCPUs (AMD EPYC, Intel Xeon)."]}